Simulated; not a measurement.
{"formula": "Fe2Co", "space_group": "Cmmm", "property": "shifts of the vibrations at Γ with pressure", "method": {"name": "harmonic modes at Γ, from force constants by displacements in r²SCAN, in cells with 2% less and more volume, with the shape and atoms relaxed, in the same magnetic order", "program": "The DFT code, with our own scripts for the modes and their slopes", "known_error": "In our only test on a metal, Sb, the slope was nearly twice the measured one, while in 14 insulators without moments, half of 62 measured slopes, all under 10 cm⁻¹ per GPa, were met within 0.4."}, "notes": ["A Grüneisen parameter is −d ln ν/d ln V, and a slope is that times the frequency over the bulk modulus, both at zero pressure and 0 K.", "In our tests on 20 non-magnetic metals in r²SCAN, 1.5 times the k-points along each axis changed the highest line's Grüneisen parameter by 3% or less in 18, and by 10 and 14% in the other two.", "In our tests, two codes' Grüneisen parameters differed by up to 0.15 for lines above 170 cm⁻¹, and mostly by up to 0.4 for those from 90 to 150, and none under 90 was compared.", "The k-points can move a metal's low modes far: in our tests a denser mesh raised one by half in one metal, and made a large imaginary one real in another.", "The remaining notes are on the crystal's structure and ground state.", "r²SCAN puts the magnetic metals Cr, Fe and Co too low in energy beside many of their compounds, so one that has been made can seem unstable, most of all where that element is among its competing phases.", "r²SCAN can give a metal moments that are too large, or that the real one lacks, and can choose the wrong order."], "caution": "Some of these results are doubtful; see the notes after them.", "values": {"highest_mode_slope_cm-1_per_GPa": 3.3, "highest_mode_gruneisen_parameter": 2.06, "least_gruneisen_parameter_of_modes_from_50_cm-1": 1.17, "modes": [{"frequency_cm-1": 182, "symmetry": "B3u", "allowed_in": "infrared", "gruneisen_parameter": 1.17, "slope_cm-1_per_GPa": 1.1, "kinetic_energy_and_motion": "Fe 68%, Co 32%"}, {"frequency_cm-1": 211, "symmetry": "B2u", "allowed_in": "infrared", "gruneisen_parameter": 1.38, "slope_cm-1_per_GPa": 1.5, "kinetic_energy_and_motion": "Fe 70%, Co 30%"}, {"frequency_cm-1": 220, "symmetry": "B3g", "allowed_in": "Raman", "gruneisen_parameter": 1.6, "slope_cm-1_per_GPa": 1.8, "kinetic_energy_and_motion": "Co 71%, Fe 29%"}, {"frequency_cm-1": 227, "symmetry": "B1u", "allowed_in": "infrared", "gruneisen_parameter": 1.58, "slope_cm-1_per_GPa": 1.8, "kinetic_energy_and_motion": "Fe 86%"}, {"frequency_cm-1": 240, "symmetry": "Ag", "allowed_in": "Raman", "gruneisen_parameter": 1.87, "slope_cm-1_per_GPa": 2.3, "kinetic_energy_and_motion": "Co 62%, Fe 38%"}, {"frequency_cm-1": 245, "symmetry": "B2u", "allowed_in": "infrared", "gruneisen_parameter": 1.81, "slope_cm-1_per_GPa": 2.2, "kinetic_energy_and_motion": "Fe 80%, Co 20%"}, {"frequency_cm-1": 247, "symmetry": "B3g", "allowed_in": "Raman", "gruneisen_parameter": 1.75, "slope_cm-1_per_GPa": 2.2, "kinetic_energy_and_motion": "Fe 71%, Co 29%"}, {"frequency_cm-1": 249, "symmetry": "B1g", "allowed_in": "Raman", "gruneisen_parameter": 1.78, "slope_cm-1_per_GPa": 2.2, "kinetic_energy_and_motion": "Co 82%, Fe 18%"}, {"frequency_cm-1": 255, "symmetry": "B3u", "allowed_in": "infrared", "gruneisen_parameter": 1.77, "slope_cm-1_per_GPa": 2.3, "kinetic_energy_and_motion": "Fe 80%, Co 20%"}, {"frequency_cm-1": 256, "symmetry": "B1u", "allowed_in": "infrared", "gruneisen_parameter": 1.77, "slope_cm-1_per_GPa": 2.3, "kinetic_energy_and_motion": "Fe 73%, Co 27%"}, {"frequency_cm-1": 282, "symmetry": "B3u", "allowed_in": "infrared", "gruneisen_parameter": 2.09, "slope_cm-1_per_GPa": 3.0, "kinetic_energy_and_motion": "Fe 87%"}, {"frequency_cm-1": 295, "symmetry": "B1g", "allowed_in": "Raman", "gruneisen_parameter": 1.82, "slope_cm-1_per_GPa": 2.7, "kinetic_energy_and_motion": "Fe 82%, Co 18%"}, {"frequency_cm-1": 310, "symmetry": "Ag", "allowed_in": "Raman", "gruneisen_parameter": 1.56, "slope_cm-1_per_GPa": 2.4, "kinetic_energy_and_motion": "Fe 62%, Co 38%"}, {"frequency_cm-1": 313, "symmetry": "B2u", "allowed_in": "infrared", "gruneisen_parameter": 1.73, "slope_cm-1_per_GPa": 2.7, "kinetic_energy_and_motion": "Fe 85%, Co 15%"}, {"frequency_cm-1": 319, "symmetry": "B1u", "allowed_in": "infrared", "gruneisen_parameter": 2.06, "slope_cm-1_per_GPa": 3.3, "kinetic_energy_and_motion": "Fe 76%, Co 24%"}], "bulk_modulus_GPa": 198, "percent_change_of_axes_for_1_percent_of_volume": {"a": 0.33, "b": 0.34, "c": 0.33}}, "structure": {"cell": {"a": 4.015, "b": 8.528, "c": 4.013}, "sites": [["Fe", "2a", 0, 0, 0], ["Fe", "2c", 0.5, 0, 0.5], ["Fe", "4i", 0, 0.3308, 0], ["Co", "4j", 0, 0.167, 0.5]], "relaxed_in": "r²SCAN", "starting_structure": "a calculated one from the Alexandria database"}, "ground_state": {"method": "r²SCAN", "program": "dft", "energy_above_hull_meV_per_atom": 39, "magnetic_order": "ferromagnetic"}, "notes_on_the_results": {"notes": ["If it's really a metal, free electrons largely hide the infrared lines.", "A separate calculation of its harmonic spectrum, by frozen waves, found no imaginary mode at its own wavevectors.", "The remaining notes are on the crystal's structure and ground state.", "Another structure of this formula, one from Alexandria in space group Cmmm too but with its atoms arranged differently, lies 37 meV per atom below the crystal."]}, "run_times": {"this_property": ["r²SCAN relaxation in a fixed cell, 6 runs (6 atoms, 1,152 k-points, spin-polarised): from 13 s (1 step) to 19 s (3 steps) on 16 vCPUs (AMD EPYC), summing to 97 s.", "r²SCAN finite-difference Γ-point phonons with their ground state, 3 runs (6 atoms, 1,152 k-points, spin-polarised): 5.3 to 9.4 min each on 16 vCPUs (Intel Xeon), summing to 23 min.", "Together these used 6.6 vCPU-hours."]}}